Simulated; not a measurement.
{"formula": "BaMgSiSe4", "space_group": "P2_1/m", "property": "relaxed structure and formation energy", "method": {"name": "r²SCAN+rVV10", "program": "dft"}, "notes": ["A learned potential took the relaxation's first steps, and DFT finished it. No distortion of lower symmetry was looked for, except any that an order of spins or orbitals brings, so the crystal may be unstable against one.", "The hull is built from a list of measured and predicted phases of these elements, in the same method. Most of those were relaxed by a learned potential and then loosely by DFT, which in a few left the potential's cell as it was.", "A label such as Se1 counts that element's sites, in the structure's order.", "The formation energy is relative to bcc Ba, hcp Mg, diamond Si and trigonal Se.", "The gap in r²SCAN+rVV10 is typically 20 to 30% too narrow, by our tests."], "structure": {"cell": {"a": 6.295, "b": 7.102, "c": 8.673, "beta": 105.83}, "sites": [["Ba", "2e", 0.2366, 0.25, 0.0633], ["Mg", "2e", 0.1715, 0.25, 0.5174], ["Si", "2e", 0.7807, 0.25, 0.6833], ["Se", "2e", 0.538, 0.25, 0.441], ["Se", "2e", 0.6572, 0.25, 0.903], ["Se", "4f", 0.0309, 0.0071, 0.7139]], "relaxed_in": "r²SCAN+rVV10", "before_relaxation": {"source": "a calculated one from the Alexandria database", "space_group": "P2_1/m", "cell": {"a": 6.401, "b": 7.229, "c": 8.789, "beta": 105.28}, "sites": [["Ba", "2e", 0.233, 0.25, 0.0604], ["Mg", "2e", 0.1667, 0.25, 0.5153], ["Si", "2e", 0.7773, 0.25, 0.684], ["Se", "2e", 0.5344, 0.25, 0.4457], ["Se", "2e", 0.6646, 0.25, 0.9083], ["Se", "4f", 0.0269, 0.0096, 0.7124]]}}, "values": {"formation_energy_eV_per_atom": -1.324, "energy_above_hull_meV_per_atom": 78, "cohesive_energy_eV_per_atom": 4.13, "band_gap_eV": 2.01, "gap_is_direct": false, "least_direct_gap_eV": 2.19, "density_g_per_cm3": 4.5, "volume_Å3_per_atom": 26.65, "magnetic_order": "none", "dimensions_of_bonding": 3, "is_polar": false, "nearest_neighbours_Å": {"Si–Se": 2.24, "Mg–Se": 2.57, "Ba–Se": 3.31}, "neighbours": {"Ba": "9 Se at 3.31 to 3.61 Å", "Mg": "5 Se (1 at 2.57, 2 at 2.74 and 2 at 2.75 Å) [distorted MgSe₅ square pyramid]", "Si": "4 Se (1 at 2.24, 1 at 2.25 and 2 at 2.30 Å) [SiSe₄ tetrahedron, angles 97 to 119°]", "Se1": "1 Si at 2.24 Å, 1 Mg at 2.57 Å and 1 Ba at 3.31 Å", "Se2": "1 Si at 2.25 Å and 4 Ba (1 at 3.31, 1 at 3.53 and 2 at 3.61 Å)", "Se3": "1 Si at 2.30 Å, 2 Mg at 2.74 and 2.75 Å and 2 Ba at 3.42 Å"}, "shortest_distances_of_other_pairs_Å": {"Mg–Si": 3.17, "Ba–Si": 3.73}, "lowest_mixture_of_other_formulas": [{"formula": "Ba2SiSe4", "space_group": "P2_1/m", "share_of_atoms": 0.5, "formation_energy_eV_per_atom": -1.718, "structure_is_from": "the Materials Project"}, {"formula": "Mg2SiSe4", "space_group": "Pnma", "share_of_atoms": 0.5, "formation_energy_eV_per_atom": -1.084, "structure_is_from": "the Materials Project"}], "energy_above_that_mixture_meV_per_atom": 78}, "notes_on_the_results": {"notes": ["Through its 9 Se, Ba shares faces with 2 Ba, 1 Mg and 1 Si, edges with 2 Ba, 1 Mg and 2 Si, and corners with 4 Ba, 4 Mg and 2 Si. Through its 5 Se, Mg shares a face with 1 Ba, edges with 1 Ba, 2 Mg and 1 Si, and corners with 4 Ba and 3 Si. Through its 4 Se, Si shares a face with 1 Ba, edges with 2 Ba and 1 Mg, and corners with 2 Ba and 3 Mg.", "Another structure of this formula, one from our own calculations in space group Ama2, lies 67 meV per atom below the crystal. That structure has a formation energy of −1.391 eV per atom and 28.7 Å³ per atom, and is listed with 14 atoms in its primitive cell. On its own mesh of k-points, that structure's gap is 2.9 eV in r²SCAN+rVV10.", "No moments survive from a start with parallel spins.", "The band gap is indirect, from Γ to the zone-boundary point k = (0.5, 0, 0). The least direct gap lies at the zone-boundary point k = (0.5, 0, 0). Here k is in the reciprocal axes of the conventional cell."], "on_the_method": {"known_error": "On compounds with a large volume per atom in our tests, it missed measured formation enthalpies by 0.06 eV per atom and volumes by 1.7% on average. Its competing phases and elements may have used any of our builds. Put on one zero, their energies agreed within 0.13 meV per atom in nine of ten, but about one magnetic run in fifty ended in another state."}}, "run_times": {"relaxation_and_ground_state": ["The learned potential PET-MAD, first guess at the structure, which DFT may not use (14 atoms): 9 s on 4 vCPUs (AMD EPYC).", "r²SCAN+rVV10 single point (14 atoms, 24 k-points, spin-polarised): 20 s on 4 vCPUs (AMD EPYC).", "r²SCAN+rVV10 single point (14 atoms, 120 k-points): 9 s on 16 vCPUs (AMD EPYC).", "r²SCAN+rVV10 relaxation (14 atoms, 24 k-points, 7 steps): 12 s on 16 vCPUs (AMD EPYC).", "r²SCAN+rVV10 single point with band energies, 2 runs (14 atoms, 24 k-points): 10 s (bands at 40 k-points) and 14 s (bands at 85 k-points) on 16 vCPUs (AMD EPYC).", "r²SCAN+rVV10 single point with band energies (14 atoms, 24 k-points, bands at 10 k-points): 16 s on 4 vCPUs (AMD EPYC).", "Together these used 15 vCPU-minutes."]}}